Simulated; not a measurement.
{"subject": "A step of wet etching: the Ge–Ge bond of GeH(OH)₂–GeH₃, attacked in water by F⁻ with NH₄⁺, with 3 further water molecules", "context": "The cluster is a free molecule that stands for one site of germanium, with no lattice to hold it. The etchant is met in ammonium fluoride. Clusters and etchants are crossed systematically, so this needn't be a workable etch, and one step's rate isn't a film's etch rate.", "cluster_smiles": "[OH][GeH:1]([OH])[GeH3:2]", "etchant_smiles": "[F-:3].[NH4+]", "numbered_atoms": "1 is the centre, 2 leaves it, and 3 or an atom like it attacks. Protons on N, O, S and halogens are free to move, so the names are of the starting forms.", "total_charge": 0, "method": {"search": "A learned potential (OrbMol-v2), with a correction for the solvent that we fitted to DFT, searched at random for the complexes, intermediates and saddles, with protons passing directly or by way of the other molecules. It kept only paths on which the named etchant breaks the named bond, though a water may bind the centre too, and which leave the cluster's other bonds whole. So an attack by another of the molecules, on another bond or on a capping group may be faster. Most of that search ran on a quicker network that we taught to copy the potential, which then refined the lowest. All structures are closed shells, so no path by way of radicals, or of the solid's own electrons and holes, was searched.", "structures_and_vibrations": "B3LYP-D4 in PySCF, in a C-PCM continuum of water with SMD's radii (but at least 2 Å for metals), then converged the lowest candidates, followed each saddle downhill to both its ends by relaxations in short steps, and gave the vibrations, by differences of its forces. Its basis is def2-SVP on H to F, and def2-TZVP on heavier atoms without the main groups' f functions, with diffuse functions on N, chalcogens and halogens. Every structure, vibration and energy here is from DFT or beyond. ", "energies": "Final energies are single points by PySCF, in the def2-TZVPD basis with density fitting, in SMD's continuum of water at 25 °C, with SMD18's radii for Br and I and at least 2 Å for each metal. Elements past Kr have def2's scalar-relativistic core potentials, and there is no other relativity, no spin–orbit coupling and no counterpoise correction. The second continuum is C-PCM, with 1.2 times the van der Waals radii (1.32 Å for H, and at least 2.4 Å for metals) and no surface tensions. The values in a vacuum are on the same structures. There most ions with two or more negative charges don't bind their last electrons, which only the basis holds in. CCSD(T) is a composite estimate of its basis limit in a vacuum, with ωB97M-V's solvation energy added: Hartree–Fock in quadruple zeta, MP2's correlation extrapolated from triple and quadruple zeta (both by PySCF), and Psi4's DLPNO-CCSD(T) less its local MP2 in triple zeta, with its normal cut-offs, but for a tight one on pairs and looser ones on triples. The bases are jun-cc-pV(n+d)Z for H, B to F and Al to Cl, cc-pwCVnZ for the d block, and aug-cc-pwCVnZ less its highest diffuse shell for the heavier p block, with core potentials from Cu on. The d block's outer cores and the heavier p block's d shells are correlated, and other cores are frozen. On 14 small reactions of ours, the local approximation was 0.014 eV (0.6% of their mean size) from canonical CCSD(T) on average, and at most 0.04 eV (3%), and bound every complex a little too weakly.", "charges_and_bond_orders": "Charges, Wiberg's bond orders (both in intrinsic atomic orbitals) and frontier levels are ωB97M-V's in SMD. Atoms are numbered by their lines in that point's own structure, and angles are in degrees.", "free_energies": "A free energy adds to each method's energy the zero-point and thermal terms of a rigid rotor and harmonic oscillator, with Grimme's free-rotor entropy for soft modes, at 1 mol/L. Each state is the lowest arrangement that was found for it, with no symmetry number or entropy of conformers, so values are for one bond. Changes of conformer and of hydrogen bonds, the moves of protons away from an intermediate's centre or within the reactants' and products' complexes, and a metal's uptake of water are all taken to be fast.", "barriers_and_rates": "The barrier is the largest rise in free energy along the path, from the separate reactants, their complex, or any intermediate that is reached before that rise's top. B3LYP-D4, with estimated thermal terms, judges which minima off the path are so reached. But where such a minimum seemed deep enough to raise the barrier, and its way in lay within about 30 kJ/mol of that top, ωB97M-V at 25 °C settles it for all methods. Every method's barrier is along the path that is lowest by ωB97M-V, which needn't be its own lowest. Rates are Eyring's, with no tunnelling or recrossing. The continuum is that of pure water at 25 °C at every temperature, which is a rough stand-in for a hot or concentrated bath, and its own entropy is counted in the energy. Bringing molecules together costs a gas's entropy here, so a barrier from the separate reactants probably grows too fast with temperature, by roughly 15 kJ/mol in 100 K, and these rates give no reliable activation energy."}, "known_errors": "These calculations missed their check against measurements, in every method. On 31 measured rates of molecules in water, ωB97M-V's barriers are 13 kJ/mol (17%) off on average, which is over a hundredfold in rate. It orders 49 of 53 clearly different pairs of molecules' rates rightly, but its differences are about as far off as the measured ones are large. Against 19 etch rates of Si, Ge and their compounds, each taken as one site's barrier, it's 27 kJ/mol (30%) off, and orders only 16 of 21 clear pairs rightly, so it doesn't predict selectivities. Its 22 activation energies are 30 kJ/mol (51%) too low on average. No molecule tested an oxidation, fluoride's attack on Si, or any bond of Si or Ge but Si–O, and nothing tested HfO₂, ZrO₂, a low-k film or any III–V compound but AlN. For bonds of Ge, ωB97M-V rightly makes SiGe slower than Si in TMAH, but with a barrier 40 kJ/mol (46%) too high. That of Ge in H₂O₂ is 57 (83%) too high, which wrongly makes it slower than Si there, though it really etches far faster. In our own tests, three new searches in place of the one, with an earlier and less thorough way of following them up, moved 102 barriers by 4 kJ/mol (6%) on average, 13 of them by over 10, and by at most 26. Converging and vibrating the structures again in a triple-zeta basis on every atom moved 21 smaller cases' barriers by 1.2 kJ/mol (1.4%) on average, and by at most 4. The forces leave out the grid's response. Adding it, on a finer grid, moved 34 structures' free energies by 0.3 kJ/mol on average (0.4% of a typical barrier), and by at most 3.", "separate_reactants": {"about": "The zero of every level is the cluster alone at 1 mol/L, and the etchant together with its waters at 1 mol/L, each in the continuum. That leaves out the coming together of F⁻ and NH₄⁺ from a dilute bath, whose free energy is −6 kJ/mol by ωB97M-V at 1 mol/L, from three waters round each. The etchant's waters are arranged as in a further search, for forms with fewer hydrogen bonds, whose softer vibrations lower the free energy. ", "cluster": {"centre": "Ge2", "centre's_charge": 1.05, "centre's_neighbours": [{"atoms": "Ge2–Ge4", "group": "GeH₃, which leaves", "length_ang": 2.439, "bond_order": 0.94, "charge": 0.25}, {"atoms": "Ge2–O1", "group": "OH", "length_ang": 1.823, "bond_order": 0.74, "charge": -0.89, "hydrogen_bonds_accepted": 0, "angle_from_the_leaving_atom": 111}, {"atoms": "Ge2–O3", "group": "OH", "length_ang": 1.823, "bond_order": 0.74, "charge": -0.89, "hydrogen_bonds_accepted": 0, "angle_from_the_leaving_atom": 111}, {"atoms": "Ge2–H6", "group": "H", "length_ang": 1.534, "bond_order": 0.93, "charge": -0.1, "angle_from_the_leaving_atom": 121}], "highest_filled_eV": -9.793, "lowest_empty_eV": 1.009}, "etchant_with_its_waters": {"molecules": "F⁻ + NH₄⁺ + 3 H₂O", "highest_filled_eV": -11.274, "imaginary_modes_counted_as_real_per_cm": ["50i", "33i", "23i", "15i"]}}, "mechanism": "direct: no adduct of the new group was found to lie on the path", "lowest_path_found": [{"point": "the reactants' complex", "molecules": "Ge₂H₆O₂ + F⁻ + NH₄⁺ + 3 H₂O", "free_energy_at_25_C_kJ_per_mol": {"ωB97M-V": 33.2, "PBE0-D3(BJ)": 24.8, "r²SCAN-D4": 24.6, "LC-ωPBE-D3(BJ)": 35.9, "ωB97M-V in C-PCM": 22.2}, "energy_without_thermal_terms_by_ωB97M-V_kJ_per_mol": -52.0, "centre": "Ge2", "centre's_charge": 1.03, "centre's_neighbours": [{"atoms": "Ge2–Ge4", "group": "GeH₃, which leaves", "length_ang": 2.439, "bond_order": 0.94, "charge": 0.25}, {"atoms": "Ge2–O1", "group": "OH", "length_ang": 1.82, "bond_order": 0.75, "charge": -0.88, "hydrogen_bonds_accepted": 1, "angle_from_the_leaving_atom": 110}, {"atoms": "Ge2–O3", "group": "OH", "length_ang": 1.82, "bond_order": 0.74, "charge": -0.86, "hydrogen_bonds_accepted": 1, "angle_from_the_leaving_atom": 110}, {"atoms": "Ge2–H11", "group": "H", "length_ang": 1.535, "bond_order": 0.93, "charge": -0.1, "angle_from_the_leaving_atom": 121}]}, {"point": "saddle 1", "what": "Between the two ends of its descents, Ge2–F5 forms and Ge2–Ge4 breaks.", "unstable_mode_per_cm": "75i", "that_mode_mostly_changes": ["Ge2–Ge4"], "free_energy_at_25_C_kJ_per_mol": {"ωB97M-V": 126.8, "PBE0-D3(BJ)": 125.1, "r²SCAN-D4": 123.1, "LC-ωPBE-D3(BJ)": 148.9, "ωB97M-V in C-PCM": 110.8}, "energy_without_thermal_terms_by_ωB97M-V_kJ_per_mol": 49.4, "centre": "Ge2", "centre's_charge": 1.49, "centre's_neighbours": [{"atoms": "Ge2–Ge4", "group": "GeH₃, which leaves", "length_ang": 3.374, "bond_order": 0.17, "charge": -0.36}, {"atoms": "Ge2–O1", "group": "OH", "length_ang": 1.798, "bond_order": 0.74, "charge": -0.83, "hydrogen_bonds_accepted": 1, "angle_from_the_leaving_atom": 75}, {"atoms": "Ge2–O3", "group": "OH", "length_ang": 1.779, "bond_order": 0.78, "charge": -0.85, "hydrogen_bonds_accepted": 1, "angle_from_the_leaving_atom": 87}, {"atoms": "Ge2–F5", "group": "F", "length_ang": 1.803, "bond_order": 0.57, "charge": -0.61, "hydrogen_bonds_accepted": 0, "angle_from_the_leaving_atom": 170}, {"atoms": "Ge2–H11", "group": "H", "length_ang": 1.517, "bond_order": 0.89, "charge": -0.07, "angle_from_the_leaving_atom": 80}]}, {"point": "intermediate 1", "what": "an intermediate with the bond broken and a new group on the centre", "molecules": "GeH₃O₂F + GeH₃⁻ + NH₄⁺ + 3 H₂O", "free_energy_at_25_C_kJ_per_mol": {"ωB97M-V": 119.7, "PBE0-D3(BJ)": 116.6, "r²SCAN-D4": 112.9, "LC-ωPBE-D3(BJ)": 140.6, "ωB97M-V in C-PCM": 107.4}, "energy_without_thermal_terms_by_ωB97M-V_kJ_per_mol": 43.3, "centre": "Ge2", "centre's_charge": 1.55, "centre's_neighbours": [{"atoms": "Ge2–Ge4", "group": "GeH₃, which leaves", "length_ang": 4.213, "bond_order": 0, "charge": -0.38}, {"atoms": "Ge2–O1", "group": "OH", "length_ang": 1.781, "bond_order": 0.77, "charge": -0.85, "hydrogen_bonds_accepted": 1, "angle_from_the_leaving_atom": 48}, {"atoms": "Ge2–O3", "group": "OH", "length_ang": 1.774, "bond_order": 0.8, "charge": -0.86, "hydrogen_bonds_accepted": 1, "angle_from_the_leaving_atom": 96}, {"atoms": "Ge2–F5", "group": "F", "length_ang": 1.778, "bond_order": 0.61, "charge": -0.59, "hydrogen_bonds_accepted": 0, "angle_from_the_leaving_atom": 147}, {"atoms": "Ge2–H11", "group": "H", "length_ang": 1.518, "bond_order": 0.9, "charge": -0.08, "angle_from_the_leaving_atom": 84}]}, {"point": "saddle 2", "what": "Between the two ends of its descents, H10 moves from O1 to Ge4.", "unstable_mode_per_cm": "1378i", "that_mode_mostly_changes": ["O1–H10", "Ge4–H10"], "free_energy_at_25_C_kJ_per_mol": {"ωB97M-V": 136.9, "PBE0-D3(BJ)": 128.6, "r²SCAN-D4": 116.7, "LC-ωPBE-D3(BJ)": 151.5, "ωB97M-V in C-PCM": 119.8}, "energy_without_thermal_terms_by_ωB97M-V_kJ_per_mol": 70.8, "centre": "Ge2", "centre's_charge": 1.5, "centre's_neighbours": [{"atoms": "Ge2–Ge4", "group": "GeH₃, which leaves", "length_ang": 4.202, "bond_order": 0, "charge": -0.09}, {"atoms": "Ge2–O1", "group": "OH", "length_ang": 1.744, "bond_order": 0.9, "charge": -0.93, "hydrogen_bonds_accepted": 1, "angle_from_the_leaving_atom": 41}, {"atoms": "Ge2–O3", "group": "OH", "length_ang": 1.78, "bond_order": 0.81, "charge": -0.89, "hydrogen_bonds_accepted": 0, "angle_from_the_leaving_atom": 145}, {"atoms": "Ge2–F5", "group": "F", "length_ang": 1.817, "bond_order": 0.54, "charge": -0.59, "hydrogen_bonds_accepted": 1, "angle_from_the_leaving_atom": 73}, {"atoms": "Ge2–H11", "group": "H", "length_ang": 1.524, "bond_order": 0.89, "charge": -0.1, "angle_from_the_leaving_atom": 105}], "other_changing_bonds": [{"atoms": "O1–H10", "length_ang": 1.27, "bond_order": 0.36}, {"atoms": "Ge4–H10", "length_ang": 1.821, "bond_order": 0.58}]}, {"point": "the products' complex", "molecules": "GeH₄O₃F⁻ + GeH₄ + NH₄⁺ + 2 H₂O", "free_energy_at_25_C_kJ_per_mol": {"ωB97M-V": 29.5, "PBE0-D3(BJ)": 42.7, "r²SCAN-D4": 28.1, "LC-ωPBE-D3(BJ)": 38.2, "ωB97M-V in C-PCM": 13.2}, "energy_without_thermal_terms_by_ωB97M-V_kJ_per_mol": -42.7, "centre": "Ge2", "centre's_charge": 1.49, "centre's_neighbours": [{"atoms": "Ge2–Ge4", "group": "GeH₄, which leaves", "length_ang": 4.655, "bond_order": 0, "charge": 0.39}, {"atoms": "Ge2–O1", "group": "OH", "length_ang": 1.83, "bond_order": 0.68, "charge": -0.85, "hydrogen_bonds_accepted": 1}, {"atoms": "Ge2–O3", "group": "OH", "length_ang": 1.824, "bond_order": 0.69, "charge": -0.85, "hydrogen_bonds_accepted": 1}, {"atoms": "Ge2–F5", "group": "F", "length_ang": 1.937, "bond_order": 0.42, "charge": -0.69, "hydrogen_bonds_accepted": 0}, {"atoms": "Ge2–O8", "group": "OH", "length_ang": 1.896, "bond_order": 0.57, "charge": -0.9, "hydrogen_bonds_accepted": 1}, {"atoms": "Ge2–H11", "group": "H", "length_ang": 1.534, "bond_order": 0.85, "charge": -0.15}]}], "barrier": {"at_25_C_kJ_per_mol": {"ωB97M-V": 136.9, "PBE0-D3(BJ)": 128.6, "r²SCAN-D4": 123.1, "LC-ωPBE-D3(BJ)": 151.5, "ωB97M-V in C-PCM": 119.8}, "range_over_the_methods_kJ_per_mol": 31.7, "that_range_as_percent_of_ωB97M-V's_barrier": 23, "by_ωB97M-V_it_runs": "from the separate reactants to saddle 2", "its_parts_by_ωB97M-V_kJ_per_mol": {"energy_in_a_vacuum": -30.3, "the_continuum": 101.1, "zero_point_energy": -0.5, "thermal_enthalpy": -7.6, "minus_T_times_entropy": 74.2}, "the_same_rise_by_the_structures'_B3LYP-D4_kJ_per_mol": 139.9}, "rates": [{"celsius": 25, "barrier_by_ωB97M-V_kJ_per_mol": 136.9, "log10_of_the_rate_per_second_with_1_mol_per_L_of_etchant_with_its_parts_together": {"ωB97M-V": -11.2, "PBE0-D3(BJ)": -9.7, "r²SCAN-D4": -8.8, "LC-ωPBE-D3(BJ)": -13.7, "ωB97M-V in C-PCM": -8.2}}, {"celsius": 80, "barrier_by_ωB97M-V_kJ_per_mol": 149.7, "log10_of_the_rate_per_second_with_1_mol_per_L_of_etchant_with_its_parts_together": {"ωB97M-V": -9.3, "PBE0-D3(BJ)": -8.0, "r²SCAN-D4": -7.2, "LC-ωPBE-D3(BJ)": -11.4, "ωB97M-V in C-PCM": -6.7}}], "another_path": {"mechanism": "associative: the centre takes a new group, and the bond breaks afterwards", "points": ["the reactants' complex", {"point": "saddle 3", "what": "Between the two ends of its descents, Ge2–F5 forms.", "unstable_mode_per_cm": "75i", "that_mode_mostly_changes": ["Ge2–F5"], "free_energy_at_25_C_kJ_per_mol": {"ωB97M-V": 54.2, "PBE0-D3(BJ)": 51.8, "r²SCAN-D4": 51.0, "LC-ωPBE-D3(BJ)": 57.4, "ωB97M-V in C-PCM": 40.1}, "energy_without_thermal_terms_by_ωB97M-V_kJ_per_mol": -23.2, "centre": "Ge2", "centre's_charge": 1.04, "centre's_neighbours": [{"atoms": "Ge2–Ge4", "group": "GeH₃, which leaves", "length_ang": 2.431, "bond_order": 0.94, "charge": 0.25}, {"atoms": "Ge2–O1", "group": "OH", "length_ang": 1.847, "bond_order": 0.69, "charge": -0.86, "hydrogen_bonds_accepted": 1, "angle_from_the_leaving_atom": 102}, {"atoms": "Ge2–O3", "group": "OH", "length_ang": 1.831, "bond_order": 0.7, "charge": -0.88, "hydrogen_bonds_accepted": 1, "angle_from_the_leaving_atom": 116}, {"atoms": "Ge2–F5", "group": "F", "length_ang": 2.65, "bond_order": 0.1, "charge": -0.75, "hydrogen_bonds_accepted": 2, "angle_from_the_leaving_atom": 82}, {"atoms": "Ge2–H11", "group": "H", "length_ang": 1.539, "bond_order": 0.9, "charge": -0.1, "angle_from_the_leaving_atom": 122}], "other_imaginary_modes_counted_as_real_per_cm": ["6i"]}, {"point": "intermediate 2", "what": "an adduct", "molecules": "Ge₂H₆O₂F⁻ + NH₄⁺ + 3 H₂O", "free_energy_at_25_C_kJ_per_mol": {"ωB97M-V": 46.6, "PBE0-D3(BJ)": 46.2, "r²SCAN-D4": 41.8, "LC-ωPBE-D3(BJ)": 53.6, "ωB97M-V in C-PCM": 30.9}, "energy_without_thermal_terms_by_ωB97M-V_kJ_per_mol": -35.9, "centre": "Ge2", "centre's_charge": 1.06, "centre's_neighbours": [{"atoms": "Ge2–Ge4", "group": "GeH₃, which leaves", "length_ang": 2.433, "bond_order": 0.93, "charge": 0.24}, {"atoms": "Ge2–O1", "group": "OH", "length_ang": 1.845, "bond_order": 0.68, "charge": -0.85, "hydrogen_bonds_accepted": 1, "angle_from_the_leaving_atom": 120}, {"atoms": "Ge2–O3", "group": "OH", "length_ang": 1.921, "bond_order": 0.57, "charge": -0.89, "hydrogen_bonds_accepted": 1, "angle_from_the_leaving_atom": 95}, {"atoms": "Ge2–F5", "group": "F", "length_ang": 2.098, "bond_order": 0.29, "charge": -0.68, "hydrogen_bonds_accepted": 1, "angle_from_the_leaving_atom": 86}, {"atoms": "Ge2–H11", "group": "H", "length_ang": 1.54, "bond_order": 0.9, "charge": -0.12, "angle_from_the_leaving_atom": 125}]}, {"point": "saddle 4", "what": "Between the two ends of its descents, Ge2–Ge4 breaks.", "unstable_mode_per_cm": "62i", "that_mode_mostly_changes": ["Ge2–Ge4"], "free_energy_at_25_C_kJ_per_mol": {"ωB97M-V": 128.6, "PBE0-D3(BJ)": 128.8, "r²SCAN-D4": 123.5, "LC-ωPBE-D3(BJ)": 152.4, "ωB97M-V in C-PCM": 112.9}, "energy_without_thermal_terms_by_ωB97M-V_kJ_per_mol": 50.5, "centre": "Ge2", "centre's_charge": 1.5, "centre's_neighbours": [{"atoms": "Ge2–Ge4", "group": "GeH₃, which leaves", "length_ang": 3.496, "bond_order": 0.12, "charge": -0.38}, {"atoms": "Ge2–O1", "group": "OH", "length_ang": 1.795, "bond_order": 0.75, "charge": -0.84, "hydrogen_bonds_accepted": 1, "angle_from_the_leaving_atom": 71}, {"atoms": "Ge2–O3", "group": "OH", "length_ang": 1.777, "bond_order": 0.79, "charge": -0.85, "hydrogen_bonds_accepted": 1, "angle_from_the_leaving_atom": 81}, {"atoms": "Ge2–F5", "group": "F", "length_ang": 1.796, "bond_order": 0.58, "charge": -0.59, "hydrogen_bonds_accepted": 0, "angle_from_the_leaving_atom": 168}, {"atoms": "Ge2–H11", "group": "H", "length_ang": 1.518, "bond_order": 0.89, "charge": -0.07, "angle_from_the_leaving_atom": 84}]}, "intermediate 1", "saddle 2", "the products' complex"], "barrier_at_25_C_kJ_per_mol": {"ωB97M-V": 136.9, "PBE0-D3(BJ)": 128.8, "r²SCAN-D4": 123.5, "LC-ωPBE-D3(BJ)": 152.4, "ωB97M-V in C-PCM": 119.8}}, "net_reaction": {"about": "That bond's reaction with the neutral reagent, between separate molecules in the continuum with no explicit water, each at 1 mol/L but for water, which is pure. Against eight measured equilibria, ωB97M-V's net reactions are 28 kJ/mol (109%) too favourable for the four in which HF replaces a borate's OH, and 6 (47%) off on average for the rest. Against the NBS tables (Wagman et al., J. Phys. Chem. Ref. Data 11, Suppl. 2, 1982), ωB97M-V in SMD hydrates a lone HF 14 kJ/mol (43%) too weakly, and a water 4 kJ/mol (16%) too strongly, which by itself makes the side with HF too high.", "smiles": "F + [OH][GeH]([OH])[GeH3] >> [GeH4] + [OH][GeH]([OH])[F]", "free_energy_at_25_C_kJ_per_mol": {"ωB97M-V": -50.1, "PBE0-D3(BJ)": -37.2, "r²SCAN-D4": -51.2, "LC-ωPBE-D3(BJ)": -47.0, "CCSD(T)": -43.2, "ωB97M-V in C-PCM": -51.4}, "energy_without_thermal_terms_by_ωB97M-V_kJ_per_mol": -40.7}, "other_saddles_or_held_points": {"about": "These are the structures' own B3LYP-D4 energies, with no thermal terms, above the reactants' complex. None is on the paths above.", "list": [{"between": ["the reactants' complex", "an adduct"], "is_a_saddle": true, "energy_kJ_per_mol": 88.2, "changing_bonds_ang": ["Ge–N 2.76"]}]}, "starts_in_the_search": 9073, "series": ["Ge–GeH₃, with H or OH on the centre, in which what changes is the number of OH groups on the centre", "GeH(OH)₂–GeH₃ with each etchant"], "structures_ang": {"the separate cluster": ["O -1.047 -1.792 -0.688", "Ge -0.960 -0.060 -0.128", "O -1.459 -0.061 1.626", "Ge 1.295 0.834 -0.391", "H -0.234 -2.281 -0.481", "H -2.161 0.590 -0.828", "H -0.713 -0.266 2.212", "H 1.329 2.286 0.114", "H 2.259 -0.032 0.440", "H 1.692 0.783 -1.876"], "the reactants' complex": ["O 0.230 1.481 -1.206", "Ge 1.403 1.364 0.180", "O 1.609 -0.401 0.570", "Ge 0.525 2.550 2.123", "F -2.255 -1.279 -0.270", "N -0.426 -1.132 -2.183", "O -0.627 -1.420 1.725", "O -2.330 1.319 -0.236", "O 2.067 -2.284 -1.321", "H -0.703 1.515 -0.867", "H 2.756 1.757 -0.429", "H 0.812 -0.776 1.031", "H -0.848 1.959 2.488", "H 1.493 2.382 3.307", "H 0.370 4.044 1.787", "H -0.117 -0.146 -2.066", "H -0.772 -1.291 -3.133", "H -1.190 -1.298 -1.469", "H 0.392 -1.742 -1.990", "H -1.286 -1.418 0.969", "H -0.523 -2.351 1.972", "H -2.284 1.594 0.692", "H -2.361 0.320 -0.209", "H 1.986 -1.608 -0.598", "H 2.079 -3.140 -0.866"], "saddle 1": ["O -0.295 -0.297 2.536", "Ge 0.598 1.140 1.930", "O 0.158 1.675 0.291", "Ge 2.106 -1.496 0.459", "F -0.319 2.326 2.932", "N -0.264 -0.658 -2.424", "O 1.767 1.249 -1.899", "O -2.872 -0.633 1.624", "O -2.127 0.566 -0.676", "H 0.177 -1.064 2.144", "H 2.045 1.417 2.291", "H -0.704 1.303 -0.039", "H 1.516 -2.386 -0.733", "H 3.121 -2.611 0.986", "H 3.186 -0.742 -0.453", "H -2.802 1.177 -1.008", "H 0.082 -1.546 -2.037", "H -1.052 -0.305 -1.838", "H -0.573 -0.800 -3.391", "H 1.269 1.485 -1.079", "H 2.466 0.654 -1.575", "H -1.988 -0.501 2.046", "H -3.492 -0.127 2.170", "H 0.515 0.042 -2.383", "H -2.516 0.129 0.128"], "intermediate 1": ["O -1.214 -1.212 1.108", "Ge -0.254 -0.600 2.478", "O 1.275 0.131 1.953", "Ge -2.681 1.372 -0.345", "F 0.196 -2.134 3.256", "N 0.506 0.532 -2.173", "O 0.319 -2.033 -0.991", "O 2.668 -1.396 0.241", "O 0.866 2.177 0.082", "H -1.756 -0.471 0.682", "H -0.966 0.288 3.482", "H 1.816 -0.458 1.352", "H -4.118 2.069 -0.345", "H -1.891 2.716 0.051", "H -2.433 1.552 -1.917", "H 0.701 1.162 -1.355", "H 1.257 0.609 -2.866", "H -0.383 0.816 -2.602", "H 0.427 -0.454 -1.839", "H -0.302 -1.850 -0.241", "H 0.019 -2.855 -1.407", "H 1.905 -1.776 -0.258", "H 3.099 -2.153 0.667", "H 1.012 1.517 0.797", "H -0.065 2.451 0.188"], "saddle 2": ["O -0.977 -0.896 1.209", "Ge 0.067 -0.349 2.495", "O 1.665 -1.133 2.483", "Ge -3.088 1.078 0.114", "F 0.437 1.385 2.097", "N -0.009 0.743 -2.148", "O 0.094 -1.832 -1.016", "O 2.572 -1.203 -0.115", "O 1.950 1.514 -0.283", "H -1.858 -0.078 0.798", "H -0.463 -0.310 3.922", "H 2.047 -1.206 1.573", "H -3.467 2.341 0.974", "H -2.682 1.789 -1.238", "H -4.521 0.561 -0.278", "H 0.254 0.896 -3.127", "H -0.926 1.173 -1.967", "H 0.710 1.159 -1.506", "H -0.061 -0.277 -1.937", "H -0.345 -1.555 -0.155", "H -0.270 -2.698 -1.250", "H 3.327 -1.734 -0.408", "H 1.770 -1.580 -0.556", "H 1.451 1.609 0.550", "H 2.321 0.605 -0.232"], "the products' complex": ["O -0.184 1.070 1.920", "Ge -1.714 0.302 1.274", "O -1.674 -0.175 -0.485", "Ge 0.477 2.505 -2.192", "F -2.242 2.070 0.685", "N 0.844 -1.243 -1.137", "O 2.193 0.320 0.805", "O -1.078 -1.433 1.698", "O 0.067 -3.497 0.426", "H 1.176 -1.250 -2.105", "H -2.980 0.240 2.137", "H -1.909 0.600 -1.021", "H 0.894 3.757 -2.986", "H 1.336 1.311 -2.642", "H -1.006 2.201 -2.466", "H 0.757 -2.206 -0.759", "H -0.101 -0.800 -1.067", "H -1.179 -1.603 2.646", "H 1.489 -0.698 -0.524", "H 1.349 0.584 1.254", "H 2.674 -0.205 1.462", "H -0.244 2.031 1.796", "H 0.739 -3.868 1.018", "H 0.684 2.755 -0.691", "H -0.368 -2.769 0.951"], "saddle 3": ["O 1.847 -0.263 -2.340", "Ge 0.705 1.030 -1.681", "O 1.536 1.370 -0.086", "Ge -1.397 -0.182 -1.537", "F -0.628 2.752 -0.169", "N 1.281 -0.944 1.471", "O -2.108 1.805 1.651", "O 1.482 -2.563 -0.888", "O -1.222 -0.526 2.742", "H 2.756 0.058 -2.452", "H 0.874 2.256 -2.597", "H 0.920 2.043 0.289", "H -2.579 0.770 -1.779", "H -1.404 -1.287 -2.613", "H -1.521 -0.830 -0.150", "H 1.462 -0.032 0.987", "H 2.016 -1.136 2.157", "H 1.280 -1.681 0.736", "H 0.353 -0.887 1.948", "H -1.534 2.180 0.904", "H -2.985 1.681 1.259", "H 1.645 -1.775 -1.464", "H 0.654 -2.944 -1.219", "H -1.562 0.310 2.324", "H -1.873 -1.204 2.506"], "intermediate 2": ["O -0.793 -1.754 -0.144", "Ge -1.765 -0.388 0.628", "O -2.469 0.149 -1.077", "Ge -0.700 1.743 1.122", "F -0.866 -1.063 2.399", "N -0.454 1.029 -2.687", "O 3.016 -0.060 0.450", "O 1.731 -1.209 2.577", "O 1.332 -0.837 -1.619", "H -0.386 -2.266 0.572", "H -3.088 -0.881 1.243", "H -3.015 -0.546 -1.476", "H -0.856 2.743 -0.043", "H 0.798 1.550 1.410", "H -1.359 2.353 2.377", "H -0.612 0.908 -3.692", "H -0.248 2.014 -2.495", "H 0.346 0.427 -2.371", "H -1.308 0.724 -2.134", "H 2.550 -0.471 1.223", "H 2.919 0.894 0.590", "H 0.738 -1.168 2.511", "H 1.942 -2.151 2.666", "H 1.965 -0.523 -0.930", "H 0.583 -1.219 -1.097"], "saddle 4": ["O -0.131 -1.205 1.592", "Ge 1.382 -0.323 1.197", "O 1.164 0.986 0.015", "Ge -0.686 1.764 3.093", "F 2.136 -1.601 0.186", "N 0.500 -1.956 -2.240", "O 1.859 0.477 -2.603", "O -1.417 1.523 -0.487", "O -1.729 -1.229 -0.637", "H -0.597 -0.606 2.226", "H 2.403 -0.042 2.284", "H 0.203 1.211 -0.157", "H 0.256 3.053 3.127", "H -1.426 2.085 4.471", "H -1.813 2.450 2.174", "H -1.248 -1.334 0.221", "H 1.121 -2.442 -1.583", "H -0.399 -1.746 -1.751", "H 0.330 -2.545 -3.061", "H 0.964 -1.058 -2.518", "H 1.429 1.156 -3.143", "H -1.714 0.587 -0.570", "H -1.726 1.808 0.393", "H 1.679 0.739 -1.668", "H -2.540 -1.753 -0.561"]}, "run_times": ["search by a learned potential (OrbMol-v2) plus a model of solvation (25 atoms): 542 s on 32 vCPUs (AMD EPYC).", "convergence of saddles, with the descents to their ends, by B3LYP-D4 in C-PCM water, in PySCF, 6 runs (25 atoms): 146 to 2,064 s each on 8 vCPUs (AMD EPYC, Intel Xeon).", "relaxation of the lowest candidates by B3LYP-D4 in C-PCM water, in PySCF, 4 runs (25 atoms): 400 to 519 s each on 8 vCPUs (Intel Xeon).", "vibrations by B3LYP-D4 in C-PCM water, in PySCF, 8 runs (25 atoms): 682 to 1,264 s each on 16 vCPUs (AMD EPYC, Intel Xeon).", "def2-TZVPD single points in PySCF, in four functionals in SMD water, and in ωB97M-V also in C-PCM and a vacuum, 15 runs (2 to 25 atoms): 11 to 1,439 s each on 4 vCPUs (AMD EPYC, Intel Xeon).", "search by a learned potential (OrbMol-v2) plus a model of solvation, 4 runs (2 to 10 atoms): 11 to 240 s each on 4 vCPUs (AMD EPYC).", "relaxation of the lowest candidates by B3LYP-D4 in C-PCM water, in PySCF, 5 runs (2 to 15 atoms): 12 to 159 s each on 4 vCPUs (AMD EPYC).", "vibrations by B3LYP-D4 in C-PCM water, in PySCF, 5 runs (2 to 15 atoms): 7 to 250 s each on 4 vCPUs (AMD EPYC).", "search by a learned potential (OrbMol-v2) plus a model of solvation (15 atoms): 397 s on 16 vCPUs (AMD EPYC)."]}